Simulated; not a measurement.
{"formula": "ZrSe2", "space_group": "P-3m1", "property": "refractive index and optical absorption", "method": {"name": "r²SCAN+rVV10 by independent particles, moved to HSE06's gap, without excitons, local fields, phonons or spin–orbit coupling", "program": "dft", "known_error": "In our tests on 54 crystals with direct gaps over 1.2 eV, it missed the refractive index measured below the gap by 3% on average, while Abbe numbers were about a quarter too high, and absorption near the edge was often only half the measured."}, "notes": ["Local fields would lower the index and the absorption most for light polarised perpendicular to its layers. In our tests on four layered semiconductors, that index less the one within the layers was 0.2 to 0.6 too high, so a large birefringence may be half the real one, and a small one many times too small or of the wrong sign."], "caution": "Some of these results are doubtful; see the notes after them.", "structure": {"cell": {"a": 3.788, "c": 6.183}, "sites": [["Zr", "1a", 0, 0, 0], ["Se", "2d", "1/3", "2/3", 0.2537]], "relaxed_in": "r²SCAN+rVV10", "starting_structure": "a calculated one from the Materials Project"}, "values": {"refractive_index_at_long_wavelengths": 3.22, "electronic_permittivity": 10.3, "refractive_index_at_589_nm": 4.59, "refractive_index_at_589_nm_by_polarisation": {"across c": 4.85, "along c": 4.02}, "birefringence_at_long_wavelengths": 0.511, "birefringence_at_589_nm": 0.832, "abbe_number": null, "onset_of_direct_absorption_at_1_per_μm_eV": 1.86, "onset_above_band_gap_eV": 0.89, "onset_of_direct_absorption_at_10_per_μm_eV": 1.97, "direct_absorption_at_589_nm_per_μm": 21, "efficiency_of_an_ideal_solar_cell_0.5_μm_thick_by_direct_absorption_percent": 10.9}, "ground_state": {"method": "r²SCAN+rVV10", "program": "dft", "energy_above_hull_meV_per_atom": 0, "magnetic_order": "none"}, "notes_on_the_results": {"notes": ["Every transition is moved up by 0.46 eV, which makes the least direct gap 1.80 eV, as in HSE06. The band gap in HSE06 is 0.96 eV, and without phonons nothing is absorbed between the two.", "The transition across r²SCAN+rVV10's least direct gap, at Γ, is weak: its Kane energy 2|p|²/m is 0.04 eV, as a mean over polarisations (0.07 across c and 0.00 along c). That is summed over the 2 transitions within about 0.03 eV of the lowest. The first transition at that point whose mean Kane energy is 1 eV or more lies 0.06 eV higher.", "The polarisations' onsets lie close together: their spread, from where one reaches 1 per μm to where all do, is 0.06 eV.", "Up to 9 eV, the mean ε₂, smoothed, has peaks of 19 at 2.7 eV and 10 at 5.8 eV.", "Light of 589 nm lies above the direct gap, so the index there is the real part of a complex one, which we haven't tested and which can change fast with the wavelength. The mean index doesn't rise from 656 nm to 486, where it is 4.44 and 4.08, so it has no Abbe number.", "Sunlight (AM1.5G) offers 50.2 mA/cm² above the band gap of 0.96 eV, of which a film 500 nm thick on a mirror, with no reflection at its front, absorbs 18.2. With only the radiative loss of a perfect absorber with that gap, a film's efficiency would be 10.9%. That counts only direct absorption. With so indirect a gap a real film also absorbs with a phonon's help, as silicon does, and could be far more efficient.", "Spin–orbit coupling, which is left out, narrows the least direct gap by 0.17 eV, and may move the onsets by as much.", "The onsets share the error of HSE06's gap. In our tests on 27 semiconductors to which it gave under 1 eV, HSE06 missed the measured gap by 0.2 eV on average.", "The remaining notes are on the crystal's structure and ground state.", "At its size, the gap in r²SCAN+rVV10 is typically 20 to 40% too narrow, by our tests, and can be under half the real one."]}, "run_times": {"this_property": ["HSE06 single point with band energies (3 atoms, 240 k-points, bands at 3 k-points): 14 s on 16 vCPUs (AMD EPYC).", "r²SCAN+rVV10 single point with independent-particle optics, 2 runs (3 atoms, 450 k-points): 5 s (1 k-point for the optics, 11 empty bands) and 63 s (20 empty bands) on 4 vCPUs (AMD EPYC).", "Together these used 8.3 vCPU-minutes."]}}